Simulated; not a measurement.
{"formula": "AlP", "space_group": "F-43m", "property": "the elastic constants, and the bulk, shear and Young's moduli", "method": {"name": "small strains, starting from the crystal as relaxed in PBE", "program": "our DFT code", "run_in": "PBE", "as_run": ["Our DFT code strained the relaxed crystal, in PBE."], "in_general": "The cell is strained slightly along each independent direction, its atoms are relaxed, and the elastic constants are read from the stresses, in the ground state's own method and magnetic order. The moduli are Hill's means for a dense polycrystal at 0 K. They say how a perfect crystal gives at first, and nothing of when it yields or breaks. Our DFT code, VASP or ABINIT gives the forces and stresses, and our own scripts fit the constants to them. Outside our DFT code they also relax the atoms, and they correct VASP's stress for its cutoff."}, "notes": ["Our DFT code strained the relaxed crystal, in PBE."], "structure": {"cell": {"a": 5.508}, "sites": [["Al", "4a", 0, 0, 0], ["P", "4c", 0.25, 0.25, 0.25]], "relaxed_in": "PBE", "starting_structure": "a measured one from the Crystallography Open Database"}, "values": {"bulk_modulus_in_GPa": 83, "shear_modulus_in_GPa": 47, "Young's_modulus_in_GPa": 118}, "notes_on_the_results": {"notes": ["Elastic constants in GPa (atoms relaxed under strains of about 1%): C₁₁ = 125, C₁₂ = 61.1, C₄₄ = 60.5.", "A polycrystal, by Hill's mean: bulk modulus 82.5 GPa, shear modulus 46.9 GPa, Young's modulus 118 GPa, Poisson's ratio 0.26."]}, "run_times": {"this_calculation": ["Our DFT code, PBE relaxation in a fixed cell for the elastic constants, 2 runs (2 atoms, 432 k-points, 3 steps): 2 s each on 4 vCPUs (Intel Xeon)."]}}